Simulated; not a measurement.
{"step": "CH3C(C)CO* → CH3CC* + CO*", "face": "Ru(0001)", "about": "Part of a network of reactions for the thermal atomic layer deposition of Ru on itself. The slab was cut from the crystal at rev-vdW-DF2's lattice (a = 2.711, c = 4.276 Å), and is 6.4 Å thick, with its lowest 50% of atoms held. In rev-vdW-DF2's tests of this slab with Cl, CO and an adatom, a finer k-mesh than the energies' moved an energy of adsorption by up to 0.01 eV (0.5%), a wider cell (where the site was the same) by 0.01 eV (0.6%), and more held layers by 0.07 eV (3.3%), where the percentages are of those energies' mean size.", "method": "Plane-wave PAW DFT in our DFT code. rev-vdW-DF2 made the structures and vibrations, from starts that learned potentials proposed, and r²SCAN+rVV10, optB88-vdW and RPBE are single points on those structures. optB88-vdW is close kin to rev-vdW-DF2, so their agreement shows little, and RPBE has no dispersion, so it binds large fragments too weakly. A star marks what is adsorbed. Each fragment is alone in its cell on a clean face, where a film that grows is crowded and rough. Energies are electronic, with no zero-point energy unless they say so. The slab is Ru64, with its lowest 32 atoms held, in a cell of 1.02 nm² by 25 Å, with a dipole correction. Its k-mesh is 2×2 shifted for structures and 3×3 shifted for energies, which are extrapolated from a Gaussian smearing of 0.2 eV. Each energy had a search for lower electronic states. rev-vdW-DF2's also tested for a magnet, and the other methods have spin only where it found one. Wavenumbers are with the slab held still, so by the reduced mass the stretch of a bond to one of its atoms is too low, by up to about half where that atom is much the lighter. Reactants and products are each at their lowest found, and apart, from runs that aren't among those timed here. Atoms count as bonded within 1.22 times the sum of their covalent radii plus 0.1 Å, and hollows of different stacking aren't told apart.", "search": "The learned potential PET-MAD began 18 scans and 40 guesses with the bonds half made, and refined the lowest, which it also tried at 24 other places. Another learned potential climbed from 32 copies of the lowest tops. DFT tried 3 of the lowest paths, and a lower one may exist. Moves between sites and conformers are taken to be faster than the step. One calculator jumped between all these structures, which is the likely cause of any warning on its trajectory's energy.", "known_errors": ["Against 15 barriers of small molecules on Ru, Rh, Ir and NiAl, derived from measurements (three are those of functionals that match molecular beams, one of them RPBE), the mean absolute error was 0.41 eV (46% of the mean size) in rev-vdW-DF2, 0.50 (55%) in r²SCAN+rVV10, 0.35 (39%) in optB88-vdW and 0.16 (18%) in RPBE. On average rev-vdW-DF2 put the 7 from the gas 0.56 eV (77%) too low, the 5 splittings on the surface 0.29 eV (31%) too low and the 3 recombinations 0.28 eV (22%) too high. In rev-vdW-DF2, 29 differences between them of over 0.2 eV (0.87 on average) were 58% off, and 86% had the right sign. So rev-vdW-DF2 missed our pass mark (0.2 eV and 25%, with differences under 50% off and 85% right in sign). RPBE met it. Trends between faces are barely tested. No measured case had a halogen, a precursor or a large ligand, or was on Mo or a silicide.", "A random 162 steps were searched again on PET-MAD alone, about three times as hard and from another seed. In rev-vdW-DF2 its top was over 0.1 eV lower (about 14% of a typical barrier) in 24, and that much higher in 11. Only 10 of the lower ones were converged saddles that lead to the products, and those were at most 0.5 eV lower.", "As a test of the program alone, VASP made r²SCAN+rVV10 single points on the same structures for 1099 steps of smaller fragments without spin. Its barriers differed from our DFT code's by a mean 0.004 eV (0.6% of their mean size), and by at most 0.03."], "outcome": "The top is a saddle that was converged on DFT's forces, with a negative curvature along its mode. DFT relaxations from its two sides gave the structures before and after it. Those could stop at 0.05 eV/Å, so either may be a shelf and no true minimum.", "top_above_the_reactants_eV": {"rev-vdW-DF2": 0.82, "r²SCAN+rVV10": 0.82, "optB88-vdW": 0.82, "RPBE": 0.79, "range": "0.03 eV, 4% of their mean size (0.00 eV without RPBE)"}, "reaction_energy_eV": {"rev-vdW-DF2": -0.46, "r²SCAN+rVV10": -0.52, "optB88-vdW": -0.5, "RPBE": -0.76, "range": "0.30 eV, 54% of their mean size (0.06 eV without RPBE)", "signs": "agree"}, "rates": {"about": "By transition-state theory, at kT/h over the highest in free energy of the top and the two sides, with no tunnelling, diffusion or count of equivalent paths. Where two fragments meet, a constant is per site, and is to be multiplied by both coverages. The adsorbate's atoms vibrate harmonically on a rigid slab, with imaginary modes and those under 50 cm⁻¹ raised to that, which understates the entropy of what is loosely bound.", "°C": [200, 300, 400], "forward": {"rev-vdW-DF2_zero_point_change_to_the_top_eV": -0.08, "rev-vdW-DF2_prefactor_over_the_top_at_300_°C_per_s": "3.3e+13", "log10_rate_constant_per_s": {"rev-vdW-DF2": [5.6, 7.1, 8.1], "r²SCAN+rVV10": [5.5, 7.0, 8.1], "optB88-vdW": [5.6, 7.0, 8.1], "RPBE": [5.9, 7.3, 8.3], "range": [0.4, 0.3, 0.2], "range_without_RPBE": [0.1, 0.1, 0.0]}}, "backward": {"rev-vdW-DF2_zero_point_change_to_the_top_eV": -0.03, "rev-vdW-DF2_prefactor_over_the_top_at_300_°C_per_s": "5.8e+11", "log10_rate_constant_per_s": {"rev-vdW-DF2": [-1.6, 0.8, 2.4], "r²SCAN+rVV10": [-2.2, 0.2, 1.9], "optB88-vdW": [-2.0, 0.4, 2.1], "RPBE": [-4.4, -1.6, 0.4], "range": [2.8, 2.4, 2.0], "range_without_RPBE": [0.6, 0.6, 0.5]}}}, "in_rev-vdW-DF2": {"apart": {"CH3C(C)CO*": "C to 3 Ru (×2); C to 1 Ru; O to 1 Ru", "CH3CC*": "C to 3 Ru (×2)", "CO*": "C to 1 Ru"}, "along_the_path": {"before": {"eV_against_the_top_on_the_structures_mesh": -0.82, "parting_C2–C7_Å": 1.47, "bonded": "C to 3 Ru (×2); C to 1 Ru; O to 1 Ru"}, "top": {"eV_against_the_top_on_the_structures_mesh": 0.0, "parting_C2–C7_Å": 2.0, "bonded": "C to 3 Ru (×2); C to 1 Ru; O to 1 Ru"}, "after": {"eV_against_the_top_on_the_structures_mesh": -1.12, "parting_C2–C7_Å": 3.06, "bonded": "C to 3 Ru (×2); C to 2 Ru"}}, "at_the_top": {"bonds_to_the_slab_Å": {"C1–Ru(s)": [2.0, 2.03, 2.14], "C2–Ru(s)": [2.09], "C7–Ru(s)": [2.01, 2.24, 2.27], "O8–Ru(s)": [2.27]}, "own_bonds_Å": {"C1–C2": 1.37, "C2–C3": 1.48, "C3–H4": 1.1, "C3–H5": 1.1, "C3–H6": 1.1, "C7–O8": 1.24}, "bader_charge_e": -1.0, "bader_charges_e": {"C1": -0.46, "C2": -0.18, "C3": 0.06, "H4": 0.06, "H5": 0.04, "H6": 0.04, "C7": 0.51, "O8": -1.07}, "work_function_eV": {"clean": 5.3, "with_it": 4.91}, "d_band_centre_of_the_bonded_atoms_when_clean_eV": -1.46, "largest_move_of_a_slab_atom_Å": 0.11, "wavenumbers_cm-1": "455i 91 134 153 174 252 285 317 345 354 445 498 553 900 948 1022 1336 1393 1410 1417 1442 2930 2988 3035", "structure_Å": "C1 0.00 0.00 1.30; C2 0.04 1.15 2.05; C3 -0.41 1.56 3.40; H4 -0.40 2.65 3.51; H5 0.25 1.13 4.17; H6 -1.43 1.17 3.57; C7 1.51 2.40 1.52; O8 1.48 3.42 2.21; Ru(s) -1.45 -0.71 0.07; Ru(s) 1.39 -0.73 0.06; Ru(s) -0.08 1.73 0.04; Ru(s) 1.30 4.07 0.04; Ru(s) 2.71 1.66 0.08"}}, "run_times": ["a search for a fragment's poses with the learned potential PET-MAD (72 atoms): 203 s on 16 vCPUs (AMD EPYC).", "a search for a step's saddles with the learned potential PET-MAD (72 atoms): 535 s on 16 vCPUs (AMD EPYC).", "rev-vdW-DF2 search for a saddle and its ends in our DFT code, with the learned potential PET-MAD choosing the steps (72 atoms): 587 s on 16 vCPUs (AMD EPYC).", "rev-vdW-DF2 relaxation of a slab in our DFT code (64 atoms): 29 s on 16 vCPUs (AMD EPYC).", "rev-vdW-DF2 single point on a slab in our DFT code, with a search for lower electronic states, 3 runs (64 to 72 atoms): 18 to 319 s each on 16 vCPUs (AMD EPYC).", "r²SCAN+rVV10 single point on a slab in our DFT code, with a search for lower electronic states, 2 runs (64 to 72 atoms): 115 to 141 s each on 16 vCPUs (AMD EPYC).", "optB88-vdW single point on a slab in our DFT code, with a search for lower electronic states, 2 runs (64 to 72 atoms): 35 to 79 s each on 16 vCPUs (AMD EPYC).", "RPBE single point on a slab in our DFT code, with a search for lower electronic states, 2 runs (64 to 72 atoms): 31 to 42 s each on 16 vCPUs (AMD EPYC).", "searches for saddles and their ends with a learned potential, and not DFT (72 atoms): 16 s on one shared H100.", "rev-vdW-DF2 force constants of an adsorbate by finite differences in our DFT code, 2 runs (72 atoms): 318 to 367 s each on 16 vCPUs (AMD EPYC)."]}